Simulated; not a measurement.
{"formula": "WOCl4", "space_group": "I4", "property": "Pockels effect", "method": {"name": "r²SCAN perturbation theory for χ⁽²⁾, the Raman tensors and the Born charges, and r²SCAN+rVV10 finite displacements for the vibrations at Γ, in a clamped cell at 0 K and at low optical frequency", "program": "The DFT code, with our own scripts for combining those by Veithen, Gonze and Ghosez's formula", "known_error": "In our tests on ten bulk crystals with gaps over 1.5 eV in r²SCAN, a main entry was typically 16% from the measured one and 0.6 to 1.3 times it, but three or four times off against films of AlN and GaN, and other entries were rougher."}, "notes": ["r is in Voigt's notation, with x, y and z along a, b and c. Symmetry gives the entries that aren't listed, and all change sign in the inverted crystal.", "Each largest value is over all polarisations of the light and directions of the field. The field's sense, which isn't given, is the one that makes r positive, and its parts' signs follow that.", "A field E changes the refractive index n by −n³rE/2.", "The values leave out spin–orbit coupling.", "The remaining notes are on the crystal's structure and ground state.", "The gap of a halide in r²SCAN+rVV10 is typically 25 to 35% too narrow, by our tests."], "caution": "The crystal's structure or ground state is in some doubt; see the notes after the results.", "structure": {"cell": {"a": 8.429, "c": 3.901}, "sites": [["W", "2a", 0, 0, 0], ["O", "2a", 0, 0, 0.4438], ["Cl", "8c", 0.0705, 0.7396, 0.9256]], "relaxed_in": "r²SCAN+rVV10", "starting_structure": "a measured one from the Crystallography Open Database"}, "values": {"largest_r_pm_per_V": 10.8, "largest_n3r_pm_per_V": 81.8, "largest_n3r_over_the_permittivity_along_the_field_pm_per_V": 14.9, "of_the_largest_r": {"light_polarised": "along c", "field": "along c", "electrons_part_pm_per_V": 1.92, "ions_part_pm_per_V": 8.84, "clamped_permittivity_along_the_field": 5.5, "vibrations_that_give_most": [{"frequency_cm-1": 820, "part_pm_per_V": 5.81, "kinetic_energy": "94% on O"}, {"frequency_cm-1": 165, "part_pm_per_V": 3.17, "kinetic_energy": "60% on Cl and 39% on W"}]}, "r_pm_per_V": {"r33": 10.8, "r13": 2.64, "r51": 2.29, "r41": 0.31}, "electrons_parts_pm_per_V": {"r33": 1.92, "r13": 1.31, "r51": 1.46, "r41": 0.0}, "ions_parts_pm_per_V": {"r33": 8.84, "r13": 1.32, "r51": 0.84, "r41": 0.31}, "refractive_indices_for_light_polarised": {"across c": 2.07, "along c": 1.966}}, "ground_state": {"method": "r²SCAN+rVV10", "program": "dft", "energy_above_hull_meV_per_atom": 0, "magnetic_order": "none"}, "notes_on_the_results": {"notes": ["The electrons' response keeps r²SCAN's own gap, which is about 2.1 eV on its k-mesh, though a mesh can miss the band edges. The cell is clamped, as above its acoustic resonances, so the part that a piezoelectric strain adds is left out.", "The product n³r is largest for about the same light and field as r.", "The ratio of n³r to the clamped permittivity along the field is largest for about the same light and field as r.", "The remaining notes are on the crystal's structure and ground state.", "Learned potentials relaxed some other structures of this formula and put them higher, and DFT didn't calculate them, so one may still be lower."]}, "run_times": {"this_property": ["r²SCAN DFPT Raman tensors and χ⁽²⁾ with their ground state (6 atoms, 81 k-points, 192-point k-mesh for the density and further k-points of its own for the field's response): 29 s on 16 vCPUs (AMD EPYC).", "r²SCAN+rVV10 finite-difference Γ-point phonons with their ground state (6 atoms, 160 k-points): 23 s on 16 vCPUs (AMD EPYC).", "r²SCAN DFPT permittivity and Born charges with their ground state (6 atoms, 160 k-points, further k-points of its own for the field's response): 6 s on 16 vCPUs (AMD EPYC).", "Together these used 15 vCPU-minutes."]}}